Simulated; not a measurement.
{"formula": "MnO", "space_group": "Fm-3m", "property": "the optical frequencies, with the atoms that move in each", "method": {"name": "lattice dynamics at Γ, starting from the crystal as relaxed in BLYP", "program": "our DFT code", "run_in": "BLYP", "as_run": ["Our DFT code calculated the vibrations at Γ by perturbation theory in BLYP, for the relaxed crystal, in its magnetic order and averaged over that order's domains."], "in_general": "The harmonic frequencies at the zone centre of the primitive cell are calculated in the ground state's own method and magnetic order, for a metal or an insulator. They leave out the longitudinal shift, anharmonicity and the rest of the zone, so they can't show that a crystal is stable. Against 15 or more crystals' measurements, r²SCAN's and HSE06's highest frequency was typically 2 or 3% off, more if soft. Our DFT code gives the force constants, or VASP the forces on displaced atoms, from which our own scripts take them. The scripts impose the crystal's symmetry and the acoustic sum rule, and find the modes."}, "notes": ["Our DFT code calculated the vibrations at Γ by perturbation theory in BLYP, for the relaxed crystal, in its magnetic order and averaged over that order's domains."], "structure": {"cell": {"a": 4.485}, "sites": [["Mn", "4a", 0, 0, 0], ["O", "4b", 0.5, 0.5, 0.5]], "relaxed_in": "BLYP", "starting_structure": "a measured one from the Crystallography Open Database"}, "values": {"lowest_optical_vibration_at_Γ_in_cm⁻¹": 141, "highest_vibration_at_Γ_without_the_longitudinal_shift_in_cm⁻¹": 141}, "notes_on_the_results": {"notes": ["Optical vibrations at Γ in cm⁻¹: 141 (×3). Its kinetic energy is 77% O and 23% Mn. In a polar crystal these are the transverse frequencies.", "Each element's frequency in cm⁻¹, if one of its atoms moved in every primitive cell, all in step, with the other atoms held, as a root mean square over sites and directions: Mn 67 and O 124. That leaves out the forces between an atom and its own copies, the nearest 3.2 Å away, so an atom that moved alone could be far faster. The root mean square of all the frequencies at Γ, with the three acoustic ones as zero, is 100 cm⁻¹."]}, "run_times": {"this_calculation": ["Our DFT code, BLYP DFPT Γ-point phonons with their ground state (4 atoms, 500 k-points, spin-polarised): 32 s on 16 vCPUs (Intel Xeon)."]}}